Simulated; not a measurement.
{"formula": "AgNpBr5", "space_group": "C2/c", "property": "relaxed structure and formation energy", "method": {"name": "r²SCAN+U (U = 1 eV on Np)", "program": "dft", "known_error": "On 18 oxides and halides of Np and Pu in our tests, each left out of the fit of its elements' energies, it missed measured formation enthalpies by 0.04 eV per atom on average, but, partly against estimated enthalpies, it put some halides 0.05 to 0.27 too low."}, "notes": ["A learned potential took the relaxation's first steps, and DFT finished it. No distortion of lower symmetry was looked for, except any that an order of spins or orbitals brings, so the crystal may be unstable against one.", "The values with spin–orbit coupling rest on a further run, with no atom moved and the spins started along c. All the others leave it out.", "The hull is built from a list of measured and predicted phases of these elements, in the same method. Most of those were relaxed by a learned potential and then loosely by DFT, which in a few left the potential's cell as it was.", "The energies of the metals with a U, and of O₂, F₂ and Cl₂, each have a shift that is fitted to measured formation enthalpies.", "In our tests on halides, partly against estimated enthalpies, the method favoured trivalent Np too much, by up to 0.25 eV per atom, which bears on the energy above the hull.", "A label such as Br1 counts that element's sites, in the structure's order.", "The formation energy is relative to fcc Ag, Np's fitted energy and solid Br₂.", "Our list of phases has no other structure of this formula, so none was compared.", "The moments on neptunium are the spins alone, without the orbital moment, which opposes the spin and is usually as large or larger. The real moments on neptunium, and their order, may be quite different, or they may vanish.", "Neptunium has no stable isotope, so this crystal is radioactive.", "The formation energy isn't corrected for spin–orbit coupling.", "In our tests on NpO₂ and PuO₂, the gap in r²SCAN+U was 0.9 to 1.4 eV too narrow (against the measured gaps in McCleskey et al., J. Appl. Phys. 113, 013515, 2013).", "r²SCAN+U can choose the wrong magnetic order, or give one to a crystal that really has none."], "caution": "Some of these results are doubtful; see the notes after them.", "structure": {"cell": {"a": 10.741, "b": 9.784, "c": 10.943, "beta": 117.79}, "sites": [["Ag", "4e", 0, 0.1155, 0.25], ["Np", "4c", 0.25, 0.25, 0], ["Br", "4e", 0, 0.6883, 0.25], ["Br", "8f", 0.1116, 0.3135, 0.1476], ["Br", "8f", 0.1832, 0.0226, 0.4942]], "relaxed_in": "r²SCAN+U (U = 1 eV on Np)", "before_relaxation": {"source": "a calculated one from the Alexandria database", "space_group": "C2/c", "cell": {"a": 10.95, "b": 10.51, "c": 10.909, "beta": 119.12}, "sites": [["Ag", "4e", 0, 0.1284, 0.25], ["Np", "4c", 0.25, 0.25, 0], ["Br", "4e", 0, 0.6819, 0.25], ["Br", "8f", 0.1204, 0.3033, 0.1552], ["Br", "8f", 0.1768, 0.0024, 0.4829]]}}, "values": {"formation_energy_eV_per_atom": -1.248, "energy_above_hull_meV_per_atom": 29, "band_gap_eV": 1.5, "gap_is_direct": false, "least_direct_gap_eV": 1.53, "density_g_per_cm3": 4.86, "volume_Å3_per_atom": 36.34, "magnetic_order": "antiferromagnetic", "kind_of_order_is_decided_in_this_method": true, "net_moment_μB_per_formula_unit": 0.0, "band_gap_with_spin_orbit_eV": 1.42, "dimensions_of_bonding": 3, "is_polar": false, "nearest_neighbours_Å": {"Ag–Br": 2.63, "Np–Br": 2.73}, "neighbours": {"Ag": "4 Br (2 at 2.63 and 2 at 2.78 Å) [AgBr₄, with angles of 91, 95, 113 and 140°]", "Np": "6 Br (2 at 2.73, 2 at 2.76 and 2 at 2.87 Å) [NpBr₆ octahedron, angles 86 to 94°]", "Br1": "2 Np at 2.87 Å (156° apart)", "Br2": "1 Np at 2.73 Å and 1 Ag at 2.78 Å", "Br3": "1 Ag at 2.63 Å and 1 Np at 2.76 Å"}, "lowest_mixture_of_other_formulas": [{"formula": "Ag2NpBr6", "space_group": "R-3", "share_of_atoms": 0.643, "formation_energy_eV_per_atom": -1.106, "structure_is_from": "Alexandria"}, {"formula": "NpBr4", "space_group": "C2/m", "share_of_atoms": 0.357, "formation_energy_eV_per_atom": -1.583, "structure_is_by_analogy": true}], "energy_above_that_mixture_meV_per_atom": 29}, "notes_on_the_results": {"notes": ["Through its 4 Br, Ag shares corners with 4 Np. Through its 6 Br, Np shares corners with 4 Ag and 2 Np (Np–Br–Np 156°).", "Occupations of the f shells' natural orbitals, out of 1 for each spin, with U = 1 eV on Np: Np, majority 1.00 × 3, 0.21, 0.19, 0.11, 0.00 and minority 0.11, 0.10, 0.07, 0.03, 0.02 × 2, 0.00. These 5f orbitals are found without spin–orbit coupling, which would mix them, so the real states are combinations of them.", "The electrons with a U may settle in several states, and this is the lowest that a search found in this cell.", "The band gap is indirect, from the zone-boundary point k = (0, 1, 0) to the zone-boundary point k = (0.5, 0.5, 0). The least direct gap lies at the zone-boundary point k = (0, 1, 0). Here k is in the reciprocal axes of the conventional cell."]}, "run_times": {"relaxation_and_ground_state": ["The learned potential PET-OMat, first guess at the structure, which DFT may not use (14 atoms): 8 s on 4 vCPUs (AMD EPYC).", "r²SCAN+U single point, 11 runs: from 49 s (14 atoms, 12 k-points, spin-polarised, light settings) to 3.8 min (14 atoms, 12 k-points, light settings) on 4 vCPUs (Intel Xeon), summing to 20 min.", "r²SCAN+U single point, 9 runs (spin-polarised, light settings): from 21 s (14 atoms, 40 k-points) to 98 s (28 atoms, 20 k-points) on 16 vCPUs, summing to 7.5 min.", "r²SCAN+U search for the lowest filling of the orbitals, 2 runs (14 atoms, 9 k-points, spin-polarised, light settings): 68 s to 5.5 min each on 4 vCPUs (Intel Xeon).", "r²SCAN+U relaxation, 6 runs (spin-polarised): from 1.7 min (14 atoms, 24 k-points, 4 steps) to 23 min (28 atoms, 12 k-points, 15 steps) on 16 vCPUs (Intel Xeon), summing to 44 min.", "r²SCAN+U single point with band energies, 3 runs (14 atoms, spin-polarised): from 41 s (12 k-points, bands at 15 k-points) to 2.3 min (98 k-points, bands at 32 k-points) on 16 vCPUs (Intel Xeon), summing to 5.2 min.", "r²SCAN+U+SOC single point with band energies (14 atoms, 12 k-points, bands at 15 k-points): 4.0 min on 16 vCPUs (Intel Xeon).", "Together these used 18 vCPU-hours."]}}